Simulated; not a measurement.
{"material": "In(101) on TiSi₂(111) (C49 structure)", "family": "metal films on silicides and a germanide", "design": {"metal": "In(101)", "substrate": "C49-TiSi2(111)"}, "interface": "In(101) on TiSi₂(111) (C49 structure)", "metal_structure": "body-centred tetragonal", "model": "A clean film on a clean face, at 0 K. It is strained to a common cell with at least six of its atoms to a layer, and never to a smaller one or a multiple of that, even where the two lattices match, so it usually meets the face at many different sites. The work of adhesion is the work to part them, or twice the metal's surface energy if that is less. The contact angle follows from it by the Young–Dupré equation.", "method": "r²SCAN+rVV10 with PAW at 450 eV, in the DFT code. The learned potential PET-MAD searched for the face's reconstruction and the film's placing, and DFT relaxed the lowest that it found, with the ceramic's lower half held and the film's outer layers rigid. There is no dipole correction. Each material's crystal and surface energy, and an insulator's band edges, were calculated once beforehand, and aren't among this design's timed runs.", "check_against_measurements": {"summary": "No measurement of wetting was found for these crystals, so the values are unchecked. On insulating oxides and halides, the same method's changes were 0.73 J/m² off, against 0.84 for predicting none.", "properties": {}}, "caution": "Some of these results are doubtful; see the notes after them.", "work_of_adhesion_J_per_m2": 1.03, "work_to_part_J_per_m2": 1.39, "work_to_part_before_sides_relax_J_per_m2": 1.65, "work_to_part_by_PET_MAD_J_per_m2": 1.03, "given_back_as_sides_relax_J_per_m2": {"film": 0.17, "ceramic": 0.09}, "contact_angle_degrees": 0, "metal_surface_energy_J_per_m2": 0.52, "ceramic_surface_energy_mean_of_both_faces_J_per_m2": 1.95, "first_layer_above_highest_ceramic_atom_angstrom": 1.99, "first_layer_to_nearest_ceramic_atom": {"In–Si": {"least_angstrom": 2.77, "mean_angstrom": 2.87, "film_atoms": 11, "film_atoms_near_the_least": 11, "near_means_within_angstrom": 0.35}, "In–Ti": {"least_angstrom": 3.05, "mean_angstrom": 3.66, "film_atoms": 11, "film_atoms_near_the_least": 6, "near_means_within_angstrom": 0.35}}, "in_the_top_angstrom_of_a_cell_of_the_bare_face": "3 Si and 1 Ti", "area_angstrom2": 102.9, "film_principal_strains": [0.0331, -0.0465], "angle_as_laid_between_film_shortest_in_plane_bond_and_face_shortest_repeat_degrees": 53.7, "k_mesh": [3, 3, 1], "crystals": ["TiSi₂ is indexed in Cmcm, with a = 3.521 Å, b = 13.469 Å, c = 3.562 Å, as DFT relaxed it. It started from the Materials Project's entry mp-1077503, which PET-MAD relaxed first."], "structure_relaxed_by_PET_MAD": {"cell_angstrom": [[-7.852, -4.929, 0.0], [5.179, -9.859, 0.0], [0.0, 0.0, 30.668]], "elements": ["Si", "Si", "Si", "Ti", "Ti", "Ti", "Ti", "Ti", "Ti", "Si", "Si", "Si", "Si", "Si", "Si", "Si", "Si", "Si", "Si", "Si", "Si", "Ti", "Ti", "Ti", "Ti", "Ti", "Ti", "Si", "Si", "Si", "Si", "Si", "Si", "Si", "Si", "Si", "Si", "Si", "Si", "Ti", "Ti", "Ti", "Ti", "Ti", "Ti", "Si", "Si", "Si", "Si", "Si", "Si", "Si", "Si", "Si", "Si", "Si", "Si", "Ti", "Ti", "Ti", "Ti", "Ti", "Ti", "Si", "Si", "Si", "Si", "Si", "Si", "Si", "Si", "Si", "In", "In", "In", "In", "In", "In", "In", "In", "In", "In", "In", "In", "In", "In", "In", "In", "In", "In", "In", "In", "In", "In", "In", "In", "In", "In", "In", "In", "In", "In", "In", "In", "In", "In", "In", "In", "In", "In", "In", "In", "In", "In", "In", "In"], "positions_angstrom": [[-0.228, -1.939, 5.5], [-2.01, -11.797, 5.5], [-1.119, -6.868, 5.5], [-2.115, -9.245, 5.846], [-1.224, -4.316, 5.846], [4.846, -9.245, 5.846], [-5.698, -6.085, 6.572], [0.372, -11.014, 6.572], [1.263, -6.085, 6.572], [1.278, -3.538, 6.356], [-0.504, -13.396, 6.356], [0.387, -8.467, 6.356], [-3.274, -5.237, 7.154], [2.796, -10.166, 7.154], [-4.165, -10.166, 7.154], [-3.721, -7.691, 7.19], [-2.83, -2.762, 7.19], [3.24, -7.691, 7.19], [-0.238, -4.496, 8.098], [-2.019, -14.354, 8.098], [-1.128, -9.425, 8.098], [-1.303, -6.878, 8.179], [-0.412, -1.949, 8.179], [-2.194, -11.807, 8.179], [-5.633, -8.614, 8.912], [-4.742, -3.685, 8.912], [1.328, -8.614, 8.912], [-5.685, -6.065, 9.05], [0.385, -10.994, 9.05], [1.276, -6.065, 9.05], [-3.253, -7.779, 9.744], [-2.362, -2.85, 9.744], [3.708, -7.779, 9.744], [-2.817, -5.313, 9.746], [3.253, -10.242, 9.746], [-3.708, -10.242, 9.746], [0.552, -2.102, 10.532], [-1.223, -11.967, 10.534], [-0.34, -7.037, 10.514], [-0.438, -4.471, 10.672], [-2.224, -14.33, 10.677], [-1.333, -9.403, 10.667], [-4.73, -6.251, 11.381], [1.331, -11.182, 11.376], [2.223, -6.245, 11.366], [-5.811, -8.615, 11.499], [-4.937, -3.696, 11.533], [1.143, -8.627, 11.484], [-2.376, -5.405, 12.207], [3.676, -10.324, 12.218], [-3.281, -10.316, 12.202], [-2.819, -7.851, 12.221], [-1.952, -2.931, 12.217], [-3.733, -12.779, 12.206], [0.534, -4.645, 13.205], [-6.526, -4.598, 13.26], [-0.393, -9.566, 13.2], [0.429, -2.071, 13.05], [-1.36, -11.927, 13.061], [-0.405, -7.02, 13.012], [-4.73, -8.765, 13.775], [-3.823, -3.883, 13.825], [2.21, -8.788, 13.762], [-5.006, -6.214, 14.031], [1.142, -11.18, 14.053], [2.143, -6.242, 14.042], [-2.209, -7.958, 14.652], [-1.425, -3.0, 14.626], [-3.258, -12.832, 14.65], [-1.715, -5.439, 14.591], [4.205, -10.328, 14.665], [-2.775, -10.336, 14.622], [0.516, -7.519, 16.004], [-0.597, -12.258, 16.104], [-0.474, -5.003, 17.13], [-1.588, -9.531, 17.125], [-4.078, -12.538, 17.368], [2.038, -10.084, 16.572], [-2.972, -3.192, 17.008], [-3.673, -6.309, 16.439], [-4.956, -9.878, 16.606], [-1.972, -14.744, 17.122], [1.141, -2.633, 16.012], [1.062, -10.306, 19.532], [-0.037, -13.453, 19.68], [-1.038, -8.017, 19.754], [-2.199, -11.29, 19.778], [-3.484, -14.444, 19.852], [-1.95, -2.662, 19.836], [-3.16, -5.869, 19.448], [-4.293, -9.022, 19.544], [2.138, -7.205, 19.893], [-6.356, -6.725, 19.671], [0.264, -4.798, 19.922], [2.451, -9.022, 22.468], [1.252, -12.159, 22.468], [0.325, -6.782, 22.468], [-0.875, -9.918, 22.468], [-2.074, -13.055, 22.468], [-0.602, -1.404, 22.468], [-1.802, -4.541, 22.468], [-3.001, -7.678, 22.468], [-4.201, -10.815, 22.468], [-5.128, -5.437, 22.468], [-6.327, -8.574, 22.468], [0.487, -8.705, 25.168], [-0.712, -11.842, 25.168], [-1.639, -6.464, 25.168], [-2.839, -9.601, 25.168], [-4.038, -12.738, 25.168], [2.614, -10.945, 25.168], [-3.766, -4.224, 25.168], [-4.965, -7.36, 25.168], [1.687, -5.568, 25.168], [-1.912, -14.978, 25.168], [-0.44, -3.327, 25.168]]}, "structure_relaxed_by_DFT": {"cell_angstrom": [[-7.852, -4.929, 0.0], [5.179, -9.859, 0.0], [0.0, 0.0, 30.668]], "elements": ["Si", "Si", "Si", "Ti", "Ti", "Ti", "Ti", "Ti", "Ti", "Si", "Si", "Si", "Si", "Si", "Si", "Si", "Si", "Si", "Si", "Si", "Si", "Ti", "Ti", "Ti", "Ti", "Ti", "Ti", "Si", "Si", "Si", "Si", "Si", "Si", "Si", "Si", "Si", "Si", "Si", "Si", "Ti", "Ti", "Ti", "Ti", "Ti", "Ti", "Si", "Si", "Si", "Si", "Si", "Si", "Si", "Si", "Si", "Si", "Si", "Si", "Ti", "Ti", "Ti", "Ti", "Ti", "Ti", "Si", "Si", "Si", "Si", "Si", "Si", "Si", "Si", "Si", "In", "In", "In", "In", "In", "In", "In", "In", "In", "In", "In", "In", "In", "In", "In", "In", "In", "In", "In", "In", "In", "In", "In", "In", "In", "In", "In", "In", "In", "In", "In", "In", "In", "In", "In", "In", "In", "In", "In", "In", "In", "In", "In", "In"], "positions_angstrom": [[-0.228, -1.939, 5.5], [-2.01, -11.797, 5.5], [-1.119, -6.868, 5.5], [-2.115, -9.245, 5.846], [-1.224, -4.316, 5.846], [4.846, -9.245, 5.846], [-5.698, -6.085, 6.572], [0.372, -11.014, 6.572], [1.263, -6.085, 6.572], [1.278, -3.538, 6.356], [-0.504, -13.396, 6.356], [0.387, -8.467, 6.356], [-3.274, -5.237, 7.154], [2.796, -10.166, 7.154], [-4.165, -10.166, 7.154], [-3.721, -7.691, 7.19], [-2.83, -2.762, 7.19], [3.24, -7.691, 7.19], [-0.238, -4.496, 8.098], [-2.019, -14.354, 8.098], [-1.128, -9.425, 8.098], [-1.303, -6.878, 8.179], [-0.412, -1.949, 8.179], [-2.194, -11.807, 8.179], [-5.633, -8.614, 8.912], [-4.742, -3.685, 8.912], [1.328, -8.614, 8.912], [-5.685, -6.065, 9.05], [0.385, -10.994, 9.05], [1.276, -6.065, 9.05], [-3.253, -7.779, 9.744], [-2.362, -2.85, 9.744], [3.708, -7.779, 9.744], [-2.817, -5.313, 9.746], [3.253, -10.242, 9.746], [-3.708, -10.242, 9.746], [0.575, -2.113, 10.542], [-1.194, -11.977, 10.551], [-0.314, -7.048, 10.525], [-0.425, -4.49, 10.666], [-2.211, -14.347, 10.677], [-1.319, -9.421, 10.666], [-4.73, -6.249, 11.394], [1.331, -11.183, 11.394], [2.223, -6.246, 11.384], [-5.793, -8.621, 11.502], [-4.918, -3.699, 11.553], [1.158, -8.633, 11.5], [-2.358, -5.411, 12.214], [3.7, -10.339, 12.236], [-3.259, -10.326, 12.208], [-2.801, -7.859, 12.227], [-1.918, -2.941, 12.227], [-3.71, -12.79, 12.211], [0.581, -4.652, 13.21], [-6.469, -4.604, 13.272], [-0.349, -9.563, 13.222], [0.467, -2.082, 13.08], [-1.338, -11.934, 13.105], [-0.388, -7.03, 13.044], [-4.718, -8.784, 13.78], [-3.792, -3.89, 13.846], [2.226, -8.806, 13.778], [-4.958, -6.223, 14.051], [1.162, -11.183, 14.076], [2.16, -6.255, 14.061], [-2.212, -7.961, 14.69], [-1.398, -3.01, 14.667], [-3.257, -12.848, 14.662], [-1.705, -5.466, 14.612], [4.213, -10.356, 14.712], [-2.784, -10.352, 14.655], [0.593, -7.514, 16.068], [-0.536, -12.357, 16.122], [-0.49, -4.989, 17.128], [-1.565, -9.618, 17.133], [-4.097, -12.562, 17.345], [2.013, -10.094, 16.605], [-2.932, -3.182, 17.003], [-3.642, -6.276, 16.49], [-4.942, -9.875, 16.615], [-2.024, -14.816, 17.189], [1.249, -2.643, 15.994], [1.026, -10.375, 19.605], [-0.033, -13.5, 19.538], [-0.95, -8.001, 19.644], [-2.18, -11.347, 19.757], [-3.571, -14.473, 19.827], [-1.948, -2.714, 19.796], [-3.154, -5.943, 19.524], [-4.259, -9.06, 19.495], [2.14, -7.182, 19.846], [-6.36, -6.756, 19.664], [0.313, -4.779, 19.888], [2.442, -9.022, 22.442], [1.242, -12.159, 22.442], [0.316, -6.782, 22.442], [-0.884, -9.918, 22.442], [-2.084, -13.055, 22.442], [-0.611, -1.404, 22.442], [-1.811, -4.541, 22.442], [-3.01, -7.678, 22.442], [-4.21, -10.815, 22.442], [-5.137, -5.437, 22.442], [-6.336, -8.574, 22.442], [0.478, -8.705, 25.141], [-0.722, -11.842, 25.141], [-1.648, -6.464, 25.141], [-2.848, -9.601, 25.141], [-4.048, -12.738, 25.141], [2.604, -10.945, 25.141], [-3.775, -4.224, 25.141], [-4.974, -7.36, 25.141], [1.678, -5.568, 25.141], [-1.921, -14.978, 25.141], [-0.449, -3.327, 25.141]]}, "work_of_adhesion_is_capped": "The calculated work to part is larger than the metal's own work of cohesion, so the work of adhesion is the latter. The work to part is the interface's, and a margin of under about 0.1 J/m² doesn't settle which would break first.", "notes_on_the_results": {"warnings": ["The first layer's atoms have moved sideways against one another by 0.9 Å in rms, so that layer has turned or rearranged under the rest of the film, and the results are for that structure. In PET-MAD this placing takes 1.03 J/m² to part, against a median of 1.02 for all 16."]}, "run_times": ["search of a film's placings with PET-MAD (116 atoms): 149 s on 16 vCPUs (AMD EPYC).", "r²SCAN+rVV10 relaxation of a slab, 5 runs (44 to 116 atoms): 39 to 535 s each on 16 vCPUs (AMD EPYC)."]}